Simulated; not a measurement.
{"material": "amorphous C₈₁H₁₉ at 2.482 g/cm³", "nominal_atomic_percent": {"C": 81.0, "H": 19.0}, "how_its_cells_were_made": "Learned potentials (NEPs) cooled 6 melts of about 116 atoms (starting temperature 4000 K) at 35 to 140 K/ps, at the stated density. Of several coolings of each, the amorphous one of lowest energy was annealed by the learned potential PET-MAD. The amorphous ones were 6 from NEP89. VASP, in r²SCAN+rVV10 without spin, then relaxed each glass's atoms at 0 K. Springs hindered gas molecules from forming while it was hot. The density is an input. So fast a quench leaves far more dangling bonds than a real film has, and the composition may really crystallise or unmix.", "cell": "Number 3 of 6. One cell's values scatter about the glass's.", "atoms_in_the_cell": {"C": 94, "H": 22}, "structure": {"method": "A learned potential's quench, last relaxed in r²SCAN+rVV10 by our DFT code.", "cubic_cell_side_angstrom": 9.166, "positions_angstrom": {"C": [[4.82, 2.06, 3.05], [2.92, 4.24, 0.75], [7.74, 0.98, 3.23], [0.16, 8.07, 6.04], [1.83, 3.58, 1.71], [7.41, 3.27, 6.1], [1.86, 0.22, 0.24], [8.82, 7.14, 3.42], [5.85, 1.88, 0.26], [2.94, 8.68, 8.99], [3.21, 5.58, 0.98], [4.61, 7.58, 0.69], [4.6, 1.09, 0.85], [4.2, 7.08, 4.22], [7.27, 7.56, 0.24], [8.28, 4.69, 0.65], [3.52, 7.6, 7.04], [0.38, 7.56, 8.76], [1.21, 8.89, 6.32], [4.4, 1.29, 7.24], [6.29, 4.15, 8.81], [6.98, 9.06, 6.04], [8.17, 5.45, 8.5], [0.76, 1.17, 4.5], [5.1, 0.17, 7.99], [1.94, 1.6, 3.82], [8.87, 3.29, 5.96], [1.52, 6.87, 8.31], [8.52, 6.48, 2.18], [8.35, 6.94, 8.67], [8.68, 0.53, 0.54], [4.29, 3.87, 6.31], [6.7, 2.61, 1.38], [4.99, 8.12, 7.13], [0.45, 3.99, 4.98], [0.4, 3.42, 7.26], [1.08, 1.06, 5.81], [6.5, 7.31, 3.88], [2.88, 2.03, 4.69], [7.83, 7.47, 4.29], [6.88, 4.65, 5.64], [7.14, 1.03, 7.12], [2.89, 7.36, 8.39], [6.57, 2.38, 6.67], [3.46, 1.99, 0.51], [8.04, 3.39, 3.13], [4.01, 6.9, 2.84], [5.45, 7.6, 4.72], [2.72, 4.01, 6.43], [7.21, 3.85, 0.69], [6.32, 7.28, 2.5], [4.68, 5.26, 6.84], [1.13, 2.36, 1.11], [7.39, 7.05, 1.63], [0.12, 4.96, 7.56], [0.09, 3.95, 3.61], [4.35, 8.98, 0.1], [0.14, 5.36, 1.53], [5.74, 3.09, 2.46], [1.91, 2.98, 7.06], [0.62, 8.3, 3.35], [4.46, 1.01, 2.33], [6.06, 4.18, 4.55], [2.3, 5.58, 4.45], [2.28, 1.83, 6.09], [7.28, 9.11, 0.34], [6.8, 5.1, 8.01], [3.22, 0.9, 6.7], [6.45, 0.73, 8.46], [3.3, 6.38, 4.96], [9.02, 1.77, 1.23], [6.2, 5.48, 6.72], [0.99, 4.56, 2.52], [7.96, 2.17, 2.2], [6.69, 3.66, 3.47], [3.5, 6.22, 6.39], [5.21, 3.14, 8.68], [2.97, 6.09, 2.3], [5.06, 2.67, 7.16], [1.77, 4.63, 5.39], [5.8, 8.32, 5.92], [2.64, 8.77, 6.65], [0.54, 8.91, 0.09], [2.13, 1.53, 0.61], [2.35, 5.33, 6.79], [5.04, 7.34, 2.0], [8.2, 8.61, 5.18], [3.83, 3.28, 0.22], [4.34, 2.31, 4.43], [1.37, 5.69, 7.72], [8.91, 0.3, 4.0], [2.02, 5.5, 3.11], [4.66, 3.75, 4.84], [3.77, 6.63, 0.19]], "H": [[2.49, 3.15, 2.46], [0.17, 7.01, 6.19], [5.13, 3.92, 2.08], [2.08, 1.38, 2.79], [8.22, 1.15, 7.25], [4.01, 4.38, 4.24], [6.71, 0.11, 1.25], [8.93, 5.35, 6.61], [2.29, 2.74, 8.03], [5.47, 7.31, 7.66], [4.5, 5.23, 7.92], [0.89, 5.76, 0.86], [1.54, 8.18, 3.92], [7.7, 5.22, 5.23], [4.91, 1.65, 5.09], [0.9, 8.51, 2.32], [9.13, 2.81, 8.04], [3.8, 0.25, 2.73], [7.15, 0.2, 2.78], [7.11, 1.37, 4.03], [6.5, 6.49, 6.47], [6.3, 7.26, 9.02]]}}, "density": {"method": "It's an input.", "g_per_cm3": 2.48}, "pressure": {"method": "The static pressure at that density, in r²SCAN+rVV10 by our DFT code.", "known_error": "It was within 1.5 GPa of VASP's in 19 films. It depends on the quench, and isn't a prediction of a deposited film's stress.", "caution": "Some of these results are doubtful; see the notes after them.", "gpa": 10.8, "notes_on_the_results": {"caution": ["At this density the quenched network is strongly compressed, so the values below aren't those of a film that is free of stress."]}}, "thermal_conductivity": {"method": "Calculated by the harmonic theory of Allen and Feldman, in r²SCAN+rVV10 without spin, by our plane-wave PAW DFT code. That relaxed the cell's atoms again at its volume, to 0.003 eV/Å, and found its force constants by perturbation theory, at 500 eV and the k-point (¼, ¼, ¼). They were interpolated to 4×4×4 wavevectors. The long-ranged forces of the Born charges are left out in this cell, where the filled and empty levels at that k-point, which may be a defect's, lie within 0.5 eV, and the levels there are smeared by 0.05 eV. A mode's diffusivity sums its couplings to the others by the heat flux, and we gave that sum's delta function a Gaussian's standard deviation of 2.9 meV, which is four spacings of the lower half of the modes. The modes have Bose–Einstein statistics, and the structure is frozen at every temperature. Anharmonicity, the long free paths of sound waves, any electrons' heat and a film's interfaces are left out.", "known_error": "It failed its check, and can read far too low. For 17 films of silicon nitride, silicon and carbon at room temperature, it gave a median 0.7 of the measured value, and 0.4 to 1.0 for eight in ten. It told them apart no better than one constant does. Hydrogenated silicon came out at a third of the measured value, and a bulk diamond-like carbon at under a tenth. Three carbon films read 0.8 to 1.5 at room temperature, and 0.4 to 0.9 at 100 K.", "cautions": ["Some of these results are doubtful; see the notes after them."], "at_300_k_w_per_m_k": 1.68, "along_x_y_and_z_at_300_k_w_per_m_k": [2.05, 1.52, 1.46], "by_temperature_w_per_m_k": {"100 K": 0.402, "150 K": 0.743, "200 K": 1.09, "250 K": 1.4, "300 K": 1.68, "400 K": 2.1, "500 K": 2.38, "600 K": 2.58}, "notes_on_the_results": {"cautions": ["In this cell, halving or doubling the Gaussian changes the value at 100 K by 27%."]}}, "run_times": ["r²SCAN+rVV10 relaxation, perturbation theory and Allen–Feldman sums in our DFT code (116 atoms): 314 s on 16 vCPUs (AMD EPYC)."]}